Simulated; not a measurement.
{"formula": "Bi2Ge3Te6", "space_group": "R3m", "property": "Seebeck coefficient against doping and temperature", "of": {"carriers": "electrons"}, "method": {"name": "Boltzmann equation at a constant relaxation time, on r²SCAN's bands with spin–orbit coupling and without rVV10", "program": "The DFT code and BoltzTraP2 26.3.1", "known_error": "In our tests on six undoped semimetals at 300 K, it had the wrong sign in four, and missed the measured coefficients by 9 to 177 μV/K. In later tests with the DFT code on ScAs and WSi₂, whose bands overlap by over 1 eV, it had the right signs, and missed their small coefficients by up to 7 μV/K. In our tests on 18 doped crystals with gaps under 1 eV in r²SCAN, it missed 76 measured coefficients by 24 μV/K in the median, and nine in ten by under 100. Our checks add no k-points between the lines that a note describes, so a value can occasionally be off by several times what they show, above all where many bands cross near an edge, as in a supercell."}, "notes": ["Each mass is that of one parabolic band with as many electrons and the same conductivity or Seebeck coefficient. Those are of the electrons alone, and count the undoped crystal's own among them.", "The values without an axis are for grains of all orientations side by side.", "While one sign of carrier conducts, the coefficient depends on how the relaxation time changes with energy, and not on its length. The second set of values has scattering in proportion to the density of states, which in doped crystals missed measurements by more, nearly always falling short, and sometimes had the wrong sign. Among undoped semimetals it had the measured sign in CoSi, NbP, NbAs, TaAs and ScAs, but on r²SCAN's bands not in Fe₂VAl.", "Doping only moves the Fermi level in the static crystal's bands, which is crude at 10²¹ per cm³. Phonon drag and polarons are left out, and whether the crystal can be so doped or so heated isn't calculated.", "The remaining notes are on the crystal's structure and ground state.", "A real form can lie above another if it is made at high pressure or temperature. DFT can also misrank two forms, as r²SCAN puts rutile above anatase, and hcp Co above bcc."], "caution": "Some of these results are doubtful; see the notes after them.", "structure": {"cell": {"a": 4.242, "c": 64.66}, "sites": [["Bi", "3a", 0, 0, 0], ["Bi", "3a", 0, 0, 0.2679], ["Ge", "3a", 0, 0, 0.4504], ["Ge", "3a", 0, 0, 0.5398], ["Ge", "3a", 0, 0, 0.7281], ["Te", "3a", 0, 0, 0.0831], ["Te", "3a", 0, 0, 0.185], ["Te", "3a", 0, 0, 0.3615], ["Te", "3a", 0, 0, 0.6343], ["Te", "3a", 0, 0, 0.8051], ["Te", "3a", 0, 0, 0.9067]], "relaxed_in": "r²SCAN+rVV10", "starting_structure": "a calculated one from the Materials Project"}, "values": {"net_doping_per_cm3": [1e+18, 1e+19, 1e+20, 1e+21], "seebeck_coefficient_microvolt_per_K": {"300 K": [-10, -18, -75, -39], "600 K": [-21, -24, -54, -64], "900 K": [-20, -22, -37, -68]}, "seebeck_coefficient_with_scattering_by_density_of_states_microvolt_per_K": {"300 K": [11, 10, 6, -4], "600 K": [21, 21, 19, 1], "900 K": [28, 28, 27, 11]}, "seebeck_coefficient_by_axis_microvolt_per_K": {"a": {"300 K": [3, -6, -73, -44], "600 K": [-14, -17, -49, -68], "900 K": [-16, -17, -33, -70]}, "c": {"300 K": [-60, -65, -82, -15], "600 K": [-52, -54, -71, -41], "900 K": [-43, -44, -54, null]}}, "conductivity_over_relaxation_time_1e18_per_ohm_m_s": {"300 K": [11, 11, 14, 49], "600 K": [17, 17, 18, 42], "900 K": [23, 23, 23, 38]}, "conductivity_over_relaxation_time_by_axis_1e18_per_ohm_m_s": {"a": {"300 K": [13, 13, 16, 60], "600 K": [21, 21, 22, 52], "900 K": [28, 28, 29, 47]}, "c": {"300 K": [6.5, 6.8, 10, 26], "600 K": [9.5, 9.6, 11, 22], "900 K": [11, 12, 12, 20]}}, "undoped_seebeck_coefficient_microvolt_per_K": {"300 K": -9, "600 K": -21, "900 K": -20}, "undoped_seebeck_coefficient_with_scattering_by_density_of_states_microvolt_per_K": {"300 K": 11, "600 K": 21, "900 K": 28}, "undoped_seebeck_coefficient_by_axis_microvolt_per_K": {"a": {"300 K": 4, "600 K": -14, "900 K": -16}, "c": {"300 K": -59, "600 K": -52, "900 K": -43}}, "undoped_conductivity_over_relaxation_time_1e18_per_ohm_m_s": {"300 K": 11, "600 K": 17, "900 K": 23}, "undoped_conductivity_over_relaxation_time_by_axis_1e18_per_ohm_m_s": {"a": {"300 K": 13, "600 K": 21, "900 K": 28}, "c": {"300 K": 6.5, "600 K": 9.5, "900 K": 11}}, "undoped_carriers_of_each_sign_per_cm3": {"300 K": 3.9e+19, "600 K": 1.1e+20, "900 K": 2.1e+20}, "fermi_level_above_the_conduction_band_bottom_eV": {"300 K": [0.03, 0.04, 0.07, 0.2], "600 K": [0.02, 0.02, 0.05, 0.19], "900 K": [0.0, 0.0, 0.02, 0.17]}, "conductivity_mass_in_electron_masses": {"300 K": [0.24, 0.24, 0.27, 0.58], "600 K": [0.4, 0.4, 0.42, 0.69], "900 K": [0.58, 0.58, 0.6, 0.82]}, "seebeck_mass_in_electron_masses": {"300 K": [1.0, 1.1, 1.2, 1.3], "600 K": [1.3, 1.3, 1.3, 1.2], "900 K": [1.3, 1.3, 1.3, 1.1]}, "highest_power_factor_over_relaxation_time_1e10_W_per_m_K2_s": {"300 K": 17, "600 K": 22, "900 K": 18}, "doping_at_that_power_factor_per_cm3": {"300 K": 3e+20, "600 K": 6e+20, "900 K": 9e+20}, "seebeck_coefficient_at_that_power_factor_microvolt_per_K": {"300 K": -79, "600 K": -82, "900 K": -71}, "overlap_of_these_bands_eV": 0.09}, "ground_state": {"method": "r²SCAN+rVV10", "program": "dft", "energy_above_hull_meV_per_atom": 58, "magnetic_order": "none"}, "notes_on_the_results": {"notes": ["The undoped crystal's own electrons and holes change the coefficient by 10 μV/K or more up to 10²⁰ per cm³ at 300 K, up to 10²⁰ at 600 K and up to 10²¹ at 900 K, and the second set's often at heavier doping and lower temperature too. Those values hang on the overlap, and on giving electrons and holes the same relaxation time. r²SCAN can close a real gap. HSE06 gives these bands no gap.", "The bands have an overlap of 0.09 eV, against an overlap of 0.10 eV without spin–orbit coupling. A narrow gap or an overlap can change much with the method, and these results with it.", "The sums count the calculated bands' states within 1.2 eV of the band edges, with BoltzTraP2's limit on the Fermi function's argument (fd._FD_XMAX) set to 60. For the second set, our script finds the mean squared velocity at each energy in bins of 0.005 meV, on up to eight randomly shifted k-meshes.", "BoltzTraP2 interpolated the bands from 3,271 k-points that symmetry leaves distinct, and misses further points near the edges by about 1 meV. The crystal's lattice planes lie up to 21.6 Å apart, so each k-point near a band edge was put on a line of 16 across the zone, at right angles to those planes. As a check, the sums were repeated with lines of half as many, and with a Fourier series that is smoother from one line to the next, and on a coarser mesh of the interpolated bands, each time with other random shifts. That changes the given tables of Seebeck coefficients and conductivities by 4% or less, with a coefficient's size taken as at least 86 μV/K and at most 500. Any that it changes by over 5%, or doesn't give, is null, as is an axis's coefficient wherever its conductivity is. So is any mass or power factor that rests on one, or itself changes by over 10%, or whose best doping isn't settled.", "If the real crystal has a gap, even HSE06 may leave it too narrow or closed, since the structure was relaxed without one, which can move the bonds that set it.", "The undoped values hang on the overlap, and the coefficient above all on the assumption that electrons and holes have the same relaxation time. At 300, 600 and 900 K the two sets disagree even in its sign, so the bands alone don't settle it.", "The highest power factor is sought among the dopings of 10¹⁷ to 10²¹ per cm³ that give the coefficient the carriers' own sign, and leave the Fermi level within 0.5 eV of the overlap. At 300, 600 and 900 K its coefficient is under 100 μV/K in size, so the carriers' own conduction of heat would leave a poor thermoelectric.", "The remaining notes are on the crystal's structure and ground state.", "Another structure of this formula, one built by analogy with a form of Ge₃As₂Te₆, in space group R-3m, lies 15 meV per atom below the crystal.", "The ground state's bands, in r²SCAN+rVV10, touch or overlap only slightly, and that functional can close a real gap."]}, "run_times": {"this_property": ["r²SCAN single point, 2 runs (11 atoms): 6 s (49 k-points) and 34 s (361 k-points) on 4 vCPUs (AMD EPYC).", "r²SCAN single point with band energies, 2 runs (11 atoms, 169 k-points): 16 s (bands at 83 k-points) and 46 s (bands at 267 k-points) on 16 vCPUs (AMD EPYC).", "r²SCAN single point with band energies, 2 runs (11 atoms, 169 k-points): 23 s (bands at 17 k-points) and 23 s (bands at 15 k-points) on 4 vCPUs (AMD EPYC).", "r²SCAN+SOC single point with band energies, 17 runs (11 atoms, 196 k-points): from 45 s (bands at 21 k-points) to 16 min (bands at 230 k-points) on 16 vCPUs, summing to 70 min.", "BoltzTraP2, band interpolation and Boltzmann transport, 3 runs (11 atoms, 20 bands): from 83 s (1,643 irreducible k-points) to 3.4 min (3,271 irreducible k-points) on 4 vCPUs (AMD EPYC), summing to 8.0 min.", "BoltzTraP2, band interpolation and Boltzmann transport (11 atoms, 20 bands, 3,271 irreducible k-points): 3.7 min on 16 vCPUs (AMD EPYC).", "Together these used 21 vCPU-hours."]}}